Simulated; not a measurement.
{"formula": "KLi3Pa2S6", "space_group": "C2/m", "property": "refractive index and optical absorption", "method": {"name": "r²SCAN by independent particles, moved to HSE06's gap, without excitons, local fields, phonons or spin–orbit coupling", "program": "dft", "known_error": "In our test on PbTe, whose gap spin–orbit coupling nearly closes, this method falsely made it a solar cell of 28% efficiency."}, "notes": ["Spin–orbit coupling, which is left out, splits a partly filled f shell, and may change the gap and this spectrum markedly.", "The onsets share the error of HSE06's gap. We have no test on such magnets, and in our tests on four magnetic dioxides of actinides HSE06 missed the measured gap by 0.3 eV on average.", "Coordinates of k are in the reciprocal axes of the conventional cell.", "The remaining notes are on the crystal's structure and ground state.", "Few compounds of Pa have been made, so a missing competing phase is likelier than usual.", "A partly filled 5f shell has several states in r²SCAN, and a calculation can end in one that is up to 0.1 eV per atom above the lowest, with another gap and another ranking of the magnetic orders.", "r²SCAN puts the filled 5f levels of protactinium too high and the empty ones too low, so the real gap may be much wider than r²SCAN's.", "The ground state's two gaps alone don't show whether spin–orbit coupling has inverted the bands.", "With spin–orbit coupling a gap in r²SCAN is usually too narrow, unless the bands are inverted, so it needn't be nearer the real one than the gap without.", "r²SCAN can choose the wrong magnetic order, or give one to a crystal that really has none."], "caution": "Some of these results are doubtful; see the notes after them.", "structure": {"cell": {"a": 16.084, "b": 4.09, "c": 9.019, "beta": 99.26}, "sites": [["K", "2a", 0, 0, 0], ["Li", "2c", 0, 0, 0.5], ["Li", "4i", 0.3489, 0, 0.2644], ["Pa", "4i", 0.3365, 0, 0.6684], ["S", "4i", 0.1622, 0, 0.5522], ["S", "4i", 0.1951, 0, 0.1537], ["S", "4i", 0.4996, 0, 0.7224]], "relaxed_in": "r²SCAN", "starting_structure": "a calculated one from the Alexandria database"}, "values": {"refractive_index_at_long_wavelengths": 2.16, "electronic_permittivity": 4.66, "refractive_index_at_589_nm": 2.63, "refractive_index_at_589_nm_by_polarisation": {"at 34° from c": 2.21, "at 43° from a": 2.63, "along b": 3.09}, "birefringence_at_long_wavelengths": 0.178, "birefringence_at_589_nm": 0.883, "abbe_number": null, "onset_of_direct_absorption_at_1_per_μm_eV": 2.05, "onset_above_band_gap_eV": 0.13, "onset_of_direct_absorption_at_10_per_μm_eV": 2.07, "direct_absorption_at_589_nm_per_μm": 18, "efficiency_of_an_ideal_solar_cell_0.5_μm_thick_by_direct_absorption_percent": 18.1}, "ground_state": {"method": "r²SCAN", "program": "dft", "energy_above_hull_meV_per_atom": 77, "magnetic_order": "ferromagnetic", "kind_of_order_is_decided_in_this_method": false}, "notes_on_the_results": {"notes": ["Spin–orbit coupling takes much of r²SCAN's gap, so this spectrum, which lacks it, may be far from the real one.", "Every transition is moved up by 1.51 eV, which makes the least direct gap 2.05 eV, as in HSE06. The band gap in HSE06 is 1.93 eV, and without phonons nothing is absorbed between the two.", "The transition across r²SCAN's least direct gap, at a point near k = (0.01, 0.3, −0.06), is weak: its Kane energy 2|p|²/m is 0.02 eV, as a mean over polarisations. That is summed over the 2 transitions within about 0.03 eV of the lowest. No transition at that point up to 3.0 eV higher has a mean Kane energy of 1 eV. But absorption is strong just above that gap, so the transition across the least direct gap doesn't describe the edge.", "The polarisations' onsets lie close together: their spread, from where one reaches 1 per μm to where all do, is 0.05 eV.", "Up to 9 eV, the mean ε₂, smoothed by 0.1 eV, has peaks of 1.9 at 2.1 eV, 5.5 at 5.8 eV and 5.9 at 6.8 eV.", "Light of 589 nm lies above the direct gap, so the index there is the real part of a complex one, which we haven't tested and which can change fast with the wavelength. The mean index doesn't rise from 656 nm to 486, where it is 2.37 and 2.13, so it has no Abbe number.", "Sunlight (AM1.5G) offers 16.3 mA/cm² above the band gap of 1.93 eV, of which a film 500 nm thick on a mirror, with no reflection at its front, absorbs 12.1 by direct transitions. With only the radiative loss of a perfect absorber with that gap, a film's efficiency would be 18.1%. That is as uncertain as the absorption near the edge.", "The shift exceeds the gap that it corrects, so the strength of the absorption near the edge is uncertain. Where that absorption is strong, the index is uncertain too, even at long wavelengths. In a magnet one shift for all transitions is crude, and those within an ion's own shell, which colour many such crystals, are missing. With Pa, spin–orbit coupling could lower the edge by anything from almost nothing to about 1.2 eV, and no value from this spectrum is corrected for that. If p, d or f levels of Pa form a band edge, spin–orbit coupling mixes them, which can brighten a weak or forbidden transition, though not one that parity forbids. r²SCAN misplaces the f levels of Pa, so the transitions from or to them are unreliable.", "The remaining notes are on the crystal's structure and ground state.", "The ground state's moments on protactinium are the spins alone, without the orbital moments that spin–orbit coupling brings. The real moments on protactinium, and their order, may be quite different, or they may vanish.", "The magnetic order is undecided, since the lowest states are too close to rank with confidence."]}, "run_times": {"this_property": ["HSE06 single point with band energies, 2 runs (12 atoms, 30 k-points, bands at 5 k-points, spin-polarised): 2.6 to 8.7 min each on 16 vCPUs.", "PBEsol+U single point, 2 runs (12 atoms, 10 k-points, spin-polarised): 12 to 56 s each on 4 vCPUs.", "PBEsol+U search for the lowest filling of the orbitals (12 atoms, 10 k-points, spin-polarised, light settings): 90 s on 4 vCPUs (Intel Xeon).", "r²SCAN single point with independent-particle optics, 2 runs (12 atoms, 160 k-points, spin-polarised): 65 s (1 k-point for the optics, 43 empty bands) and 5.0 min (78 empty bands, k·p interpolation between the k-points) on 16 vCPUs.", "Together these used 4.8 vCPU-hours."]}}